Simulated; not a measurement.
{"material": "amorphous Ge₂₄Te₄₄S₃₂", "nominal_atomic_percent": {"Ge": 24.0, "S": 32.0, "Te": 44.0}, "how_its_cells_were_made": "A learned potential (a NEP) cooled 6 melts of about 100 atoms (starting temperature 1200 K) at 0.7 K/ps, under 0.3 GPa, and another, PET-MAD, annealed them. VASP, in r²SCAN+rVV10 without spin, then relaxed each glass's atoms and volume at 0 K. The melts were cooled under a load, which was chosen to bring six trial glasses near their measured densities. So fast a quench leaves more disorder than a real glass has, and the composition may really crystallise or unmix.", "caution": "Some of these results are doubtful; see the notes after them.", "cell": "Number 1 of 6. One cell's values scatter about the glass's.", "atoms_in_the_cell": {"Ge": 24, "S": 32, "Te": 44}, "structure": {"method": "A learned potential's quench, last relaxed in r²SCAN+rVV10 by our DFT code.", "cubic_cell_side_angstrom": 14.758, "positions_angstrom": {"Ge": [[12.18, 1.94, 1.5], [12.79, 9.49, 8.43], [7.17, 4.17, 14.24], [7.81, 0.03, 10.91], [5.43, 12.22, 10.82], [0.67, 7.54, 0.96], [1.53, 13.36, 13.09], [0.83, 10.17, 6.5], [14.06, 2.5, 9.12], [13.15, 5.1, 2.25], [13.05, 13.89, 14.31], [8.3, 3.78, 11.19], [1.65, 13.41, 4.71], [10.6, 3.36, 4.1], [10.1, 9.8, 14.59], [0.81, 10.26, 3.01], [6.06, 3.49, 2.32], [10.84, 1.3, 10.23], [11.06, 14.63, 3.98], [12.26, 7.22, 13.76], [10.59, 12.33, 1.48], [0.21, 1.24, 6.57], [7.35, 4.21, 5.56], [11.51, 7.23, 10.34]], "S": [[9.15, 3.87, 13.28], [12.92, 1.66, 10.89], [10.21, 1.52, 5.27], [1.3, 2.39, 5.08], [9.83, 3.22, 9.64], [12.81, 12.54, 1.28], [13.04, 2.22, 7.15], [1.2, 12.47, 2.7], [1.11, 1.23, 8.65], [0.24, 6.26, 2.77], [0.4, 14.66, 14.49], [11.31, 5.96, 12.13], [14.48, 9.57, 1.19], [7.0, 13.1, 12.14], [9.76, 0.37, 11.94], [14.18, 10.12, 4.75], [14.52, 13.94, 5.8], [13.77, 3.39, 0.95], [11.94, 9.38, 13.34], [10.73, 14.59, 8.54], [7.43, 5.12, 1.52], [12.61, 4.38, 4.31], [12.98, 0.74, 3.18], [14.29, 11.07, 8.08], [10.22, 2.94, 1.95], [9.59, 14.13, 2.36], [11.67, 0.88, 14.38], [13.41, 8.39, 10.29], [9.39, 4.98, 5.04], [7.06, 3.11, 7.5], [9.62, 11.99, 14.25], [6.81, 2.54, 4.17]], "Te": [[5.57, 14.04, 2.76], [5.29, 5.43, 12.9], [3.21, 7.98, 0.75], [4.62, 14.31, 0.09], [3.29, 4.03, 14.46], [8.16, 8.24, 13.9], [8.5, 11.76, 5.19], [3.1, 0.78, 4.24], [0.16, 11.5, 11.97], [9.68, 9.24, 5.8], [7.49, 6.13, 10.63], [3.62, 4.31, 2.41], [10.82, 11.01, 9.07], [3.94, 5.22, 8.52], [4.56, 11.37, 2.97], [2.87, 11.76, 6.31], [5.24, 8.75, 9.53], [10.54, 9.92, 2.38], [9.42, 8.85, 10.18], [6.05, 9.98, 4.89], [8.33, 14.28, 8.38], [12.54, 12.81, 12.0], [3.71, 13.8, 9.74], [6.68, 7.97, 3.02], [6.53, 11.13, 8.72], [2.46, 4.43, 10.71], [6.28, 2.11, 11.18], [14.7, 4.94, 9.69], [6.49, 9.76, 0.81], [14.73, 6.55, 13.47], [2.97, 8.74, 3.38], [11.3, 12.61, 5.53], [11.52, 5.64, 8.28], [3.01, 0.46, 11.98], [4.33, 10.31, 12.27], [3.17, 11.82, 14.51], [8.11, 7.76, 7.46], [1.7, 7.83, 7.18], [5.99, 6.39, 5.72], [6.66, 1.79, 0.46], [4.66, 2.91, 7.23], [12.51, 7.6, 6.57], [11.15, 6.43, 1.2], [2.51, 9.03, 9.52]]}}, "density": {"method": "The volume that VASP's r²SCAN+rVV10 gave after the learned potential's quench.", "known_error": "It was about 4% under the measured density in 32 chalcogenide glasses and films.", "g_per_cm3": 4.33}, "thermal_conductivity": {"method": "Calculated by the harmonic theory of Allen and Feldman, in r²SCAN+rVV10 without spin, by our plane-wave PAW DFT code. That relaxed the cell's atoms again at its volume, to 0.003 eV/Å, and found its force constants by perturbation theory, at 300 eV and Γ. They were interpolated to 4×4×4 wavevectors, with the long-ranged forces of the Born charges. A mode's diffusivity sums its couplings to the others by the heat flux, and we gave that sum's delta function a Gaussian's standard deviation of 0.43 meV, which is four spacings of the lower half of the modes. The modes have Bose–Einstein statistics, and the structure is frozen at every temperature. Anharmonicity, the long free paths of sound waves, any electrons' heat and a film's interfaces are left out.", "known_error": "It usually reads low, and it failed its check on changes. For about 35 chalcogenide glasses and films at room temperature, it gave a median of about 0.75 of the measured value, and 0.6 to 1.15 for eight in ten. Most bulk selenides read about 0.7, as did Ge₂Sb₂Te₅, the best-measured film, while one laboratory's films and two Te-rich glasses mostly read high. It followed the changes among bulk Ge–Ga–Se glasses, but among like tellurides it did worse than assuming none. Other temperatures are unchecked, and many such glasses soften or crystallise below 600 K.", "at_300_k_w_per_m_k": 0.122, "along_x_y_and_z_at_300_k_w_per_m_k": [0.12, 0.131, 0.116], "by_temperature_w_per_m_k": {"100 K": 0.109, "150 K": 0.116, "200 K": 0.119, "250 K": 0.121, "300 K": 0.122, "400 K": 0.124, "500 K": 0.124, "600 K": 0.124}}, "dielectric_response": {"method": "Perturbation theory in r²SCAN+rVV10 by our DFT code, on one shifted k-point, with the ions' part from the harmonic modes at Γ. One soft mode can dominate that part in a cell.", "known_error": "These weren't checked against measurements, and defect levels in a quenched cell's gap can inflate them. In 99 chalcogenide cells the electronic constant was a median 6% above that of a method in VASP, and the static one 9%.", "electronic_dielectric_constant": 8.95, "static_dielectric_constant": 14.5, "mean_born_charges_e": {"Ge": 2.57, "S": -1.72, "Te": -0.15}}, "notes_on_the_results": {"caution": ["Some or all of this glass's cells have partly unmixed, into domains about as wide as a cell. So the values can depend on the cell's size, and needn't be a uniform glass's. "]}, "run_times": ["r²SCAN+rVV10 relaxation, perturbation theory with a field and Allen–Feldman sums in our DFT code (100 atoms): 867 s on 16 vCPUs (AMD EPYC)."]}